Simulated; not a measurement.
{"step": "SiH3Cl* → SiH2Cl* + H*", "covered_by": "F*, 8 in the cell, or 5.1 a nm²", "face": "IrSi(011)", "about": "Part of a network of reactions for the thermal atomic layer deposition of IrSi on itself. The slab was cut from the crystal at rev-vdW-DF2's lattice (a = 5.556, b = 3.295, c = 6.265 Å), and is 7.4 Å thick, with its lowest 50% of atoms held and Si outermost. In rev-vdW-DF2 it had the lowest surface energy, by only 1 to 3%, of 38 endings of 9 low-index faces that aren't polar, each in its smallest cell, at chemical potentials midway between those of the film's equilibria with its two neighbouring solids. In rev-vdW-DF2's tests of this slab with Cl, CO and an adatom, a finer k-mesh than the energies' moved an energy of adsorption by up to 0.03 eV (1.6%), and more held layers by 0.07 eV (4.1%), where the percentages are of those energies' mean size.", "method": "Plane-wave PAW DFT in our DFT code. rev-vdW-DF2 made the structures and vibrations, from starts that learned potentials proposed, and r²SCAN+rVV10, optB88-vdW and RPBE are single points on those structures. optB88-vdW is close kin to rev-vdW-DF2, so their agreement shows little. RPBE has no dispersion, so it binds large fragments too weakly, to the slab and to each other. A star marks what is adsorbed. Energies are electronic, with no zero-point energy unless they say so. PET-MAD ran with D3 dispersion. The slab is Ir48Si48, with its lowest 48 atoms held, in a cell of 1.57 nm² by 25 Å, with a dipole correction. Its k-mesh is 2×2 shifted for structures and 2×2 shifted for energies, which are extrapolated from a Gaussian smearing of 0.2 eV. Each energy had a search for lower electronic states. rev-vdW-DF2's also tested for a magnet, and the other methods have spin only where it found one. In a bond or a structure the slab's atoms are marked (s) and the layer's (l), and z is from the slab's highest atom under the layer alone. Atoms count as bonded within 1.22 times the sum of their covalent radii plus 0.1 Å, and hollows of different stacking aren't told apart. Wavenumbers are with the slab held still, so by the reduced mass the stretch of a bond to one of its atoms is too low, by up to about half where that atom is much the lighter. The layer is held still too, so the stretch of a heavy atom's bond to one of its light atoms can be several times too low. The layer's copies are spectators, and whatever the equation names is added to them. Every structure has that same count, which stay whole on the slab but are arranged anew, and its energy is taken against the layer alone, as its own search arranged it, which needn't be the lowest way. What is added can squeeze the spectators into the rest of a small cell, which can cost more than on a wide face at this coverage. Only a metal atom that is added, bare or in a complex, may bond to spectators, and not if one of its ligands is their like. Any other bond to one counts as another species, and so as another step. Whether such a layer would form, or last at a process's temperature, isn't tested here. Each reactant and product is at its lowest found, in a cell of its own with the whole layer. But SiH3Cl* was sought by landing the free molecule, so a lower form may lie behind a barrier. A path may pass through such a form, and the values still count from the given one.", "the_layer_alone_in_rev-vdW-DF2": {"copies_by_their_bonds": {"F to 1 Si": 8}}, "search": "The learned potential PET-MAD began 18 scans and 40 guesses with the bonds half made, tried tops in 64 further arrangements of the spectators, and refined the lowest. DFT tried 3 of its lowest paths, and a lower one may exist. Moves between sites, of the spectators too, are taken to be faster than the step.", "known_errors": ["Against 15 barriers of small molecules on Ru, Rh, Ir and NiAl, derived from measurements (three are those of functionals that match molecular beams, one of them RPBE), the mean absolute error was 0.41 eV (46% of the mean size) in rev-vdW-DF2, 0.50 (55%) in r²SCAN+rVV10, 0.35 (39%) in optB88-vdW and 0.16 (18%) in RPBE. On average rev-vdW-DF2 put the 7 from the gas 0.56 eV (77%) too low, the 5 splittings on the surface 0.29 eV (31%) too low and the 3 recombinations 0.28 eV (22%) too high. In rev-vdW-DF2, 29 differences between them of over 0.2 eV (0.87 on average) were 58% off, and 86% had the right sign. So rev-vdW-DF2 missed our pass mark (0.2 eV and 25%, with differences under 50% off and 85% right in sign). RPBE met it. Trends between faces are barely tested. No measured case had a halogen, a precursor or a large ligand, or was on Mo or a silicide.", "That check is of clean faces. Among spectators only two values were checked, water's binding among O on Ru and CO's barrier to burning among O on Rh (with 0.44 of a layer, against the measured 0.5), and the mean absolute error was 0.18 eV (20% of the mean size) in rev-vdW-DF2, 0.33 (37%) in r²SCAN+rVV10, 0.18 (21%) in optB88-vdW and 0.27 (30%) in RPBE. These are too few for a pass.", "A lower arrangement may exist. A fragment that is no step's reactant has seldom had such a start.", "Of 161 random states and tops on covered faces, a search twice as long from another seed found one lower by over 0.1 eV for 29 (18%), by 1.12 eV at most, and only a higher one for 25. It found one for 1 of the 2 that had none.", "In 14 random cases with no spin in the narrower cells, VASP's r²SCAN+rVV10 gave the saddles' heights over their two ends within 0.008 eV of this program's on average (1.0% of their mean size), and 0.04 eV at worst."], "outcome": "The top is a saddle that was converged on DFT's forces, with a negative curvature along its mode. DFT relaxations from its two sides gave the structures before and after it. Those could stop at 0.05 eV/Å, so either may be a shelf and no true minimum.", "top_above_the_reactants_eV": {"covered": {"rev-vdW-DF2": 0.08, "r²SCAN+rVV10": 0.03, "optB88-vdW": 0.13, "RPBE": 0.18, "range": "0.15 eV, 143% of their mean size (0.10 eV without RPBE)"}}, "top_above_the_free_molecule_eV": {"covered": {"rev-vdW-DF2": -0.52, "r²SCAN+rVV10": -0.64, "optB88-vdW": -0.55, "RPBE": 0.33, "range": "0.97 eV, 190% of their mean size (0.12 eV without RPBE)", "signs": "differ, but only by RPBE's"}, "clean": {"rev-vdW-DF2": -0.4, "r²SCAN+rVV10": -0.49, "optB88-vdW": -0.38, "RPBE": 0.28}}, "top_above_the_products_eV": {"covered": {"rev-vdW-DF2": 1.33, "r²SCAN+rVV10": 1.55, "optB88-vdW": 1.22, "RPBE": 1.05, "range": "0.50 eV, 39% of their mean size (0.33 eV without RPBE)"}, "clean": {"rev-vdW-DF2": 1.63, "r²SCAN+rVV10": 1.95, "optB88-vdW": 1.44, "RPBE": 1.48}}, "reaction_energy_eV": {"covered": {"rev-vdW-DF2": -1.25, "r²SCAN+rVV10": -1.52, "optB88-vdW": -1.09, "RPBE": -0.87, "range": "0.65 eV, 55% of their mean size (0.43 eV without RPBE)", "signs": "agree"}}, "rise_of_the_top_from_the_clean_face_eV": {"rev-vdW-DF2": -0.11, "r²SCAN+rVV10": -0.15, "optB88-vdW": -0.17, "RPBE": 0.05, "range": "0.22 eV, 183% of their mean size (0.06 eV without RPBE)", "signs": "differ, but only by RPBE's"}, "rates": {"about": "By transition-state theory, at kT/h over the highest in free energy of the top and the two sides, with no tunnelling, diffusion or count of equivalent paths. Where two fragments meet, a constant is per site, and is to be multiplied by both coverages. The adsorbate's atoms vibrate harmonically on a rigid slab, with imaginary modes and those under 50 cm⁻¹ raised to that, which understates the entropy of what is loosely bound. They leave out the layer's own vibrations and the entropy of its arrangements.", "°C": [200, 300, 400], "forward": {"rev-vdW-DF2_zero_point_change_to_the_top_eV": 0.02, "rev-vdW-DF2_prefactor_over_the_top_at_300_°C_per_s": "1.4e+12", "log10_rate_constant_per_s": {"rev-vdW-DF2": [11.2, 11.3, 11.4], "r²SCAN+rVV10": [11.7, 11.7, 11.8], "optB88-vdW": [10.6, 10.9, 11.1], "RPBE": [10.1, 10.4, 10.7], "range": [1.6, 1.3, 1.1], "range_without_RPBE": [1.1, 0.8, 0.7]}}, "backward": {"rev-vdW-DF2_zero_point_change_to_the_top_eV": -0.02, "rev-vdW-DF2_prefactor_over_the_top_at_300_°C_per_s": "1.8e+13", "log10_rate_constant_per_s": {"rev-vdW-DF2": [-0.7, 1.8, 3.5], "r²SCAN+rVV10": [-3.1, -0.2, 1.8], "optB88-vdW": [0.4, 2.7, 4.3], "RPBE": [2.3, 4.2, 5.6], "range": [5.4, 4.4, 3.8], "range_without_RPBE": [3.5, 2.9, 2.5]}}, "from_the_gas": {"about": "Of an ideal gas that is trapped at every collision, and then either leaves or takes this step, on 15 sites a nm². It assumes a free way to where the path begins, which may be a ready hole in the layer, so the real chance may be orders of magnitude lower.", "collisions_per_site_and_s_at_10_Pa": [9900.0, 9000.0, 8300.0], "log10_chance_per_collision_if_the_way_in_is_free": {"rev-vdW-DF2": [0.0, -0.2, -0.4], "r²SCAN+rVV10": [0.0, 0.0, -0.1], "optB88-vdW": [0.0, -0.1, -0.3], "RPBE": [-7.9, -7.1, -6.6], "range": [7.9, 7.1, 6.5], "range_without_RPBE": [0.0, 0.2, 0.3]}}}, "in_rev-vdW-DF2": {"apart": {"SiH3Cl*": "H to 1 Ir", "H*": "H to 1 Ir", "SiH2Cl*": "Si to 1 Ir; Cl to 1 Ir"}, "along_the_path": {"before": {"eV_against_the_top_on_the_structures_mesh": -0.07, "parting_Si1–H3_Å": 1.57, "bonded": "H to 1 Ir"}, "top": {"eV_against_the_top_on_the_structures_mesh": 0.0, "parting_Si1–H3_Å": 1.65, "bonded": "Si to 1 Ir; H to 1 Ir"}, "after": {"eV_against_the_top_on_the_structures_mesh": -0.23, "parting_Si1–H3_Å": 2.08, "bonded": "Si to 1 Ir; H to 1 Ir; Cl to 1 Ir"}}, "at_the_top": {"bonds_to_the_slab_Å": {"Si1–Ir(s)": [2.87], "H3–Ir(s)": [1.72]}, "own_bonds_Å": {"Si1–H2": 1.47, "Si1–H3": 1.65, "Si1–H4": 1.49, "Si1–Cl5": 2.04}, "bader_charge_e": 0.21, "bader_charges_e": {"Si1": 2.59, "H2": -0.59, "H3": -0.47, "H4": -0.6, "Cl5": -0.72}, "work_function_eV": {"the_layer_alone": 6.68, "with_it": 6.3}, "wavenumbers_cm-1": "18i 46 72 127 150 390 487 538 659 777 916 1158 1724 2184 2274", "to_the_nearest_spectators_Å": ["Si1–F(l) 3.07", "Si1–F(l) 3.13", "Cl5–F(l) 3.15"], "structure_Å": "Si1 0.00 0.00 2.25; H2 1.32 -0.45 2.71; H3 -0.58 -0.30 0.74; H4 -1.11 -0.79 2.84; Cl5 -0.28 1.99 2.62; Ir(s) 0.55 -0.22 -0.56; F(l) 2.76 1.19 1.63; F(l) 1.47 -2.69 1.62; F(l) -2.33 4.15 1.58"}}, "notes": ["In RPBE the reactant lies above the free molecule at this structure, so barriers and rates from that state mean little there."], "doubts": ["The barrier to getting through the layer from the gas has no estimate here, and may be what limits this step.", "Some of these results are doubtful; see the notes after them."], "notes_on_the_results": {"doubts": ["On PET-MAD 29 of 56 starts of SiH3Cl* broke up, so it may split where it reaches the slab, as most of those starts put it in a ready hole in the layer. Its state is only the lowest that stayed whole."]}, "run_times": ["a search for a fragment's layers with the learned potential PET-MAD (120 atoms): 2,787 s on 16 vCPUs (AMD EPYC).", "anneals by molecular dynamics, and relaxations with a learned potential, and not DFT (104 atoms): 129 s on one shared H100.", "relaxations with a learned potential, and not DFT (104 atoms): 2 s on one shared H100.", "rev-vdW-DF2 relaxation of a slab in our DFT code, 2 runs (104 atoms): 118 to 119 s each on 16 vCPUs (AMD EPYC, Intel Xeon).", "rev-vdW-DF2 single point on a slab in our DFT code, with a search for lower electronic states, 4 runs (104 to 109 atoms): 55 to 401 s each on 16 vCPUs (AMD EPYC, Intel Xeon).", "a search for a fragment's poses with the learned potential PET-MAD (101 atoms): 256 s on 16 vCPUs (Intel Xeon).", "a search for a step's saddles with the learned potential PET-MAD, 2 runs (101 to 109 atoms): 1,513 to 2,065 s each on 16 vCPUs (AMD EPYC, Intel Xeon).", "a search for a fragment's poses among spectators with the learned potential PET-MAD (109 atoms): 478 s on 16 vCPUs (AMD EPYC).", "rev-vdW-DF2 search for a saddle and its ends in our DFT code, with the learned potential PET-MAD choosing the steps (109 atoms): 996 s on 16 vCPUs (AMD EPYC).", "r²SCAN+rVV10 single point on a slab in our DFT code, with a search for lower electronic states, 2 runs (104 to 109 atoms): 221 to 264 s each on 16 vCPUs (Intel Xeon).", "optB88-vdW single point on a slab in our DFT code, with a search for lower electronic states, 2 runs (104 to 109 atoms): 39 to 58 s each on 16 vCPUs (AMD EPYC).", "RPBE single point on a slab in our DFT code, with a search for lower electronic states, 2 runs (104 to 109 atoms): 36 to 82 s each on 16 vCPUs (AMD EPYC, Intel Xeon).", "rev-vdW-DF2 force constants of an adsorbate by finite differences in our DFT code (109 atoms): 604 s on 16 vCPUs (AMD EPYC)."]}